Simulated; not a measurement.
{"formula": "Rb3Sr2PuO6", "space_group": "C2/m", "property": "band gap", "method": {"name": "HSE06, without phonons or spin–orbit coupling", "program": "dft", "known_error": "We have no test on such magnets, and in our tests on four magnetic dioxides of actinides HSE06 missed the measured gap by 0.3 eV on average."}, "notes": ["Whether the gap is direct is judged in the zone of the magnetic cell, which is twice as large as the crystal's primitive cell and folds its bands.", "HSE06 with spin–orbit coupling isn't set up here for magnets.", "Spin–orbit coupling, which is left out, splits a partly filled f shell, and may change this gap markedly.", "The remaining notes are on the crystal's structure and ground state.", "A partly filled 5f shell has several states in r²SCAN, and a calculation can end in one that is up to 0.1 eV per atom above the lowest, with another gap and another ranking of the magnetic orders.", "r²SCAN puts the filled 5f levels of plutonium too high and the empty ones too low, so the real gap may be much wider than r²SCAN's, as it was by 1.5 to 2 eV in our tests of three dioxides.", "r²SCAN can choose the wrong magnetic order, or give one to a crystal that really has none."], "caution": "The crystal's structure or ground state is in some doubt; see the notes after the results.", "values": {"band_gap_eV": 3.1, "gap_type": "indirect", "least_direct_gap_eV": 3.15, "band_gap_with_spin_orbit_eV": null}, "structure": {"cell": {"a": 6.308, "b": 10.909, "c": 6.812, "beta": 107.96}, "sites": [["Rb", "2a", 0, 0, 0], ["Rb", "4g", 0, 0.3309, 0], ["Sr", "4h", 0, 0.1665, 0.5], ["Pu", "2d", 0, 0.5, 0.5], ["O", "4i", 0.272, 0, 0.684], ["O", "8j", 0.2057, 0.3552, 0.6823]], "relaxed_in": "r²SCAN", "starting_structure": "a calculated one from the Alexandria database"}, "ground_state": {"method": "r²SCAN", "program": "dft", "energy_above_hull_meV_per_atom": 0, "band_gap_eV": 1.36, "magnetic_order": "antiferromagnetic"}, "notes_on_the_results": {"notes": ["The remaining notes are on the crystal's structure and ground state.", "The ground state's moments on plutonium are the spins alone, without the orbital moments that spin–orbit coupling brings. The real moments on plutonium, and their order, may be quite different, or they may vanish."]}, "run_times": {"this_property": ["HSE06 single point with band energies, 2 runs (24 atoms, 18 k-points, bands at 7 k-points, spin-polarised): 43 to 48 min each on 16 vCPUs (AMD EPYC).", "PBEsol+U single point, 2 runs (24 atoms, 8 k-points, spin-polarised): 23 to 53 s each on 4 vCPUs.", "PBEsol+U single point (24 atoms, 8 k-points, spin-polarised): 53 s on 16 vCPUs (AMD EPYC).", "PBEsol+U search for the lowest filling of the orbitals (24 atoms, 8 k-points, spin-polarised, light settings): 6.6 min on 4 vCPUs (Intel Xeon).", "Together these used 25 vCPU-hours."]}}